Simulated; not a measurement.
{"material": "monolayer GeSe on Co(10-10)", "family": "contacts to monolayer semiconductors", "design": {"channel": "GeSe", "contact": "Co", "face": "(10-10)"}, "system": "monolayer GeSe on Co(10-10)", "channel": "GeSe", "contact": "Co", "contact_structure": "hcp", "contact_face": "(10-10)", "method": "One unstrained sheet on a slab of the contact, relaxed in r²SCAN+rVV10 by our DFT code, with 0.1 eV of Gaussian smearing, from a structure that the learned potential PET-MAD had chosen and relaxed. The Fermi level and the electrostatic potential are from r²SCAN+rVV10 single points in our DFT code. The work of separation is from r²SCAN+rVV10 single points on the whole and its two parts, in our DFT code. The free sheet's HSE06 band edges, from our DFT code, with corrections for spin–orbit coupling and the k-mesh from r²SCAN+rVV10 in VASP 6.6.1 (our patched build), are placed by the electrostatic potential at the sheet's innermost atoms. The values are the cells' weighted mean.", "check_against_measurements": {"summary": "Against published spectra of 18 monolayers on clean conductors (such as those of Bruix et al.), hole barriers were 0.20 eV off (root mean square, and 0.64 at worst), and the change from one channel to another 0.13 eV off, while three monolayer transistors' electron barriers (Xing et al. and Liu et al.) were 0.16 to 0.63 eV under the calculated ones. The change from one contact to another is much less sure: in those spectra it was 0.23 eV off, no better than predicting no change (0.20), and in devices, mostly of thicker flakes that were calculated as one sheet, it was 0.34 eV off against 0.42, a gain that rests on one laboratory's series, with only 5 of 14 large calculated changes measured at half their size or more. One more measured contact gave no result, as its relaxation didn't settle. A later comparison, with one spectrum each of MoSSe, WSSe, PtTe₂, phosphorene, arsenene and PbI₂ (such as that of Sakano et al.), was worse: their hole barriers were 0.38 eV off (0.73 for phosphorene), and a change of channel 0.41 eV, against 0.73 for predicting none. Beyond those, only the dichalcogenides of Mo and W, PtSe₂, InSe and GaSe were compared. The other properties, the metallic compounds and most of the other contacts weren't.", "properties": {"electron barrier": {"bar": "missed, with an error of 0.23 eV in a change of contact in spectra, against 0.20 for predicting no change, though it met the bar in devices and, over all the spectra, for a change of channel", "least_change_taken_as_resolved": "0.45 eV"}, "hole barrier": {"bar": "missed, with an error of 0.23 eV in a change of contact in spectra, against 0.20 for predicting no change, though it met the bar in devices and, over all the spectra, for a change of channel", "least_change_taken_as_resolved": "0.45 eV"}}, "failed": {"a barrier's change between two contacts, against spectra": "an error in a change of 0.23 eV, against a bar of 0.40 and 0.20 for predicting no change, though it beat that against devices"}}, "limits": "This is an ideal, clean and static contact to an undoped sheet, unlike a metal that is evaporated straight onto one. The free sheet's edges are moved rigidly, which leaves out the contact's screening of the gap and the mixing of their states. Barriers read from transistors can be far lower. Only pure Fe, Co and Ni have spin, and no charge density wave is looked for, though a contact's free top layer can relax into one. The sheet can shift one thin slab's work function by up to about 0.3 eV.", "caution": "Some of these results are doubtful; see the notes after them.", "definitions": "The electron barrier is the sheet's conduction edge less the Fermi level, and the hole barrier the Fermi level less its valence edge. The spacing is between the two facing planes of atoms. Each element of the sheet's lower face counts as a plane of its own, and the spacing is to the mean height of whichever lies lower. The work of separation parts the two without letting either relax.", "free_sheet": {"structure": "puckered", "lattice_A": [3.768, 4.628], "ionisation_energy_eV": 5.114, "electron_affinity_eV": 3.244}, "values": {"electron_barrier_eV": 1.041, "hole_barrier_eV": 0.83, "work_function_of_slab_underside_eV": 4.827, "vacuum_level_change_on_adding_sheet_eV": -0.214, "rigid_work_of_separation_J_per_m2": 3.066, "spacing_between_outer_planes_A": 1.538}, "cells": [{"contact_thickness": "8 planes", "contact_strains": [0.0296, -0.0186], "area_A2": 69.76, "weight": 0.5, "values": {"electron_barrier_eV": 1.074, "hole_barrier_eV": 0.796, "work_function_of_slab_underside_eV": 4.838, "vacuum_level_change_on_adding_sheet_eV": -0.182, "rigid_work_of_separation_J_per_m2": 3.163, "spacing_between_outer_planes_A": 1.523}, "largest_force_eV_per_A": 0.036, "structure_from_learned_potential": {"cell_A": [[0.0, 4.628, 0.0], [-15.073, 0.0, 0.0], [0.0, 0.0, 26.971]], "symbols": ["Ge", "Ge", "Se", "Se", "Ge", "Ge", "Se", "Se", "Ge", "Ge", "Se", "Se", "Ge", "Ge", "Se", "Se", "Co", "Co", "Co", "Co", "Co", "Co", "Co", "Co", "Co", "Co", "Co", "Co", "Co", "Co", "Co", "Co", "Co", "Co", "Co", "Co", "Co", "Co", "Co", "Co", "Co", "Co", "Co", "Co", "Co", "Co", "Co", "Co", "Co", "Co", "Co", "Co", "Co", "Co", "Co", "Co", "Co", "Co", "Co", "Co", "Co", "Co", "Co", "Co", "Co", "Co", "Co", "Co", "Co", "Co", "Co", "Co"], "positions_A": [[-15.788, 3.29, 15.461], [-14.094, 5.151, 18.021], [-16.04, 3.616, 17.818], [-14.294, 5.95, 15.55], [-12.001, 3.867, 15.001], [-9.886, 4.919, 17.819], [-12.147, 3.529, 17.382], [-9.73, 5.536, 15.078], [-7.496, 2.485, 15.181], [-6.564, 4.85, 19.126], [-8.221, 3.166, 17.853], [-5.264, 5.635, 17.157], [-5.222, 3.934, 15.119], [-3.414, 5.423, 18.834], [-4.578, 3.639, 19.971], [-2.73, 6.11, 15.124], [-2.167, 3.278, 13.707], [-0.0, 0.012, 13.768], [-4.361, 2.062, 13.706], [-8.611, 4.012, 13.711], [-6.469, 0.734, 13.692], [-10.709, 2.528, 13.673], [-12.91, 1.265, 13.759], [0.014, 2.313, 13.006], [-12.98, 3.577, 12.999], [-2.149, 0.951, 13.038], [-6.46, 3.033, 13.061], [-4.315, 4.355, 13.028], [-8.546, 1.698, 13.033], [-10.806, 0.25, 13.056], [-1.077, 3.967, 11.637], [-13.997, 0.661, 11.637], [-3.23, 2.644, 11.637], [-7.537, 4.628, 11.637], [-5.383, 1.322, 11.637], [-9.69, 3.306, 11.637], [-11.843, 1.983, 11.637], [-13.997, 2.975, 10.984], [-11.843, 4.297, 10.984], [-1.077, 1.653, 10.984], [-5.383, 3.636, 10.984], [-3.23, 0.331, 10.984], [-7.537, 2.314, 10.984], [-9.69, 0.992, 10.984], [0.0, 4.628, 9.576], [-12.92, 1.322, 9.576], [-2.153, 3.306, 9.576], [-6.46, 0.661, 9.576], [-4.307, 1.983, 9.576], [-8.613, 3.967, 9.576], [-10.767, 2.644, 9.576], [-12.92, 3.636, 8.946], [-10.767, 0.331, 8.946], [0.0, 2.314, 8.946], [-4.307, 4.297, 8.946], [-2.153, 0.992, 8.946], [-6.46, 2.975, 8.946], [-8.613, 1.653, 8.946], [-13.997, 0.661, 7.506], [-11.843, 1.983, 7.506], [-1.077, 3.967, 7.506], [-5.383, 1.322, 7.506], [-3.23, 2.644, 7.506], [-7.537, 4.628, 7.506], [-9.69, 3.306, 7.506], [-11.843, 4.297, 7.0], [-9.69, 0.992, 7.0], [-13.997, 2.975, 7.0], [-3.23, 0.331, 7.0], [-1.077, 1.653, 7.0], [-5.383, 3.636, 7.0], [-7.537, 2.314, 7.0]]}, "structure_after_dft": {"cell_A": [[0.0, 4.628, 0.0], [-15.073, 0.0, 0.0], [0.0, 0.0, 26.971]], "symbols": ["Ge", "Ge", "Se", "Se", "Ge", "Ge", "Se", "Se", "Ge", "Ge", "Se", "Se", "Ge", "Ge", "Se", "Se", "Co", "Co", "Co", "Co", "Co", "Co", "Co", "Co", "Co", "Co", "Co", "Co", "Co", "Co", "Co", "Co", "Co", "Co", "Co", "Co", "Co", "Co", "Co", "Co", "Co", "Co", "Co", "Co", "Co", "Co", "Co", "Co", "Co", "Co", "Co", "Co", "Co", "Co", "Co", "Co", "Co", "Co", "Co", "Co", "Co", "Co", "Co", "Co", "Co", "Co", "Co", "Co", "Co", "Co", "Co", "Co"], "positions_A": [[-15.735, 3.166, 15.694], [-14.029, 5.115, 18.283], [-16.002, 3.563, 18.057], [-14.123, 5.937, 15.806], [-11.905, 3.9, 15.19], [-9.898, 4.819, 17.98], [-12.123, 3.439, 17.62], [-9.866, 5.432, 15.388], [-7.39, 2.572, 15.25], [-6.559, 4.471, 19.182], [-8.152, 3.021, 17.722], [-5.07, 5.338, 17.337], [-5.182, 3.948, 15.247], [-3.328, 4.884, 19.154], [-4.698, 3.015, 19.988], [-2.541, 6.071, 15.345], [-2.169, 3.343, 13.76], [-0.056, 0.043, 13.932], [-4.294, 2.062, 13.863], [-8.622, 4.022, 13.808], [-6.492, 0.726, 13.836], [-10.715, 2.515, 13.762], [-12.883, 1.226, 13.796], [0.052, 2.363, 13.05], [-12.917, 3.584, 13.047], [-2.102, 1.002, 13.042], [-6.4, 3.043, 13.033], [-4.269, 4.37, 13.051], [-8.567, 1.71, 13.066], [-10.745, 0.269, 13.042], [-1.077, 3.967, 11.674], [-13.997, 0.661, 11.674], [-3.23, 2.644, 11.674], [-7.537, 4.628, 11.674], [-5.383, 1.322, 11.674], [-9.69, 3.306, 11.674], [-11.843, 1.983, 11.674], [-13.997, 2.975, 10.972], [-11.843, 4.297, 10.972], [-1.077, 1.653, 10.972], [-5.383, 3.636, 10.972], [-3.23, 0.331, 10.972], [-7.537, 2.314, 10.972], [-9.69, 0.992, 10.972], [0.0, 4.628, 9.524], [-12.92, 1.322, 9.524], [-2.153, 3.306, 9.524], [-6.46, 0.661, 9.524], [-4.307, 1.983, 9.524], [-8.613, 3.967, 9.524], [-10.767, 2.644, 9.524], [-12.92, 3.636, 8.843], [-10.767, 0.331, 8.843], [0.0, 2.314, 8.843], [-4.307, 4.297, 8.843], [-2.153, 0.992, 8.843], [-6.46, 2.975, 8.843], [-8.613, 1.653, 8.843], [-13.997, 0.661, 7.399], [-11.843, 1.983, 7.399], [-1.077, 3.967, 7.399], [-5.383, 1.322, 7.399], [-3.23, 2.644, 7.399], [-7.537, 4.628, 7.399], [-9.69, 3.306, 7.399], [-11.843, 4.297, 6.814], [-9.69, 0.992, 6.814], [-13.997, 2.975, 6.814], [-3.23, 0.331, 6.814], [-1.077, 1.653, 6.814], [-5.383, 3.636, 6.814], [-7.537, 2.314, 6.814]]}}, {"contact_thickness": "10 planes", "contact_strains": [0.0296, -0.0186], "area_A2": 69.76, "weight": 0.5, "values": {"electron_barrier_eV": 1.007, "hole_barrier_eV": 0.863, "work_function_of_slab_underside_eV": 4.815, "vacuum_level_change_on_adding_sheet_eV": -0.245, "rigid_work_of_separation_J_per_m2": 2.969, "spacing_between_outer_planes_A": 1.553}, "largest_force_eV_per_A": 0.047, "structure_from_learned_potential": {"cell_A": [[0.0, 4.628, 0.0], [-15.073, 0.0, 0.0], [0.0, 0.0, 28.284]], "symbols": ["Ge", "Ge", "Se", "Se", "Ge", "Ge", "Se", "Se", "Ge", "Ge", "Se", "Se", "Ge", "Ge", "Se", "Se", "Co", "Co", "Co", "Co", "Co", "Co", "Co", "Co", "Co", "Co", "Co", "Co", "Co", "Co", "Co", "Co", "Co", "Co", "Co", "Co", "Co", "Co", "Co", "Co", "Co", "Co", "Co", "Co", "Co", "Co", "Co", "Co", "Co", "Co", "Co", "Co", "Co", "Co", "Co", "Co", "Co", "Co", "Co", "Co", "Co", "Co", "Co", "Co", "Co", "Co", "Co", "Co", "Co", "Co", "Co", "Co", "Co", "Co", "Co", "Co", "Co", "Co", "Co", "Co", "Co", "Co", "Co", "Co", "Co", "Co"], "positions_A": [[-11.489, 4.424, 17.148], [-10.329, 6.018, 20.082], [-11.384, 4.18, 21.284], [-9.188, 6.741, 17.198], [-7.216, 3.994, 17.562], [-5.598, 5.927, 20.097], [-7.517, 4.346, 19.904], [-5.728, 6.657, 17.611], [-3.449, 4.582, 17.052], [-1.698, 5.817, 19.902], [-3.735, 4.278, 19.445], [-1.107, 6.272, 17.145], [1.036, 3.33, 17.215], [1.631, 5.61, 20.956], [-0.113, 4.029, 20.085], [2.515, 6.277, 18.655], [-2.126, 3.231, 15.766], [-0.029, 0.103, 15.743], [-4.303, 1.932, 15.844], [-8.619, 3.931, 15.777], [-6.462, 0.675, 15.845], [-10.783, 2.652, 15.714], [-12.898, 1.376, 15.775], [0.071, 2.391, 15.111], [-12.898, 3.685, 15.154], [-2.196, 0.943, 15.121], [-6.441, 2.981, 15.063], [-4.366, 4.245, 15.032], [-8.6, 1.606, 15.096], [-10.776, 0.352, 15.045], [-1.077, 3.967, 13.713], [-13.997, 0.661, 13.713], [-3.23, 2.644, 13.713], [-7.537, 4.628, 13.713], [-5.383, 1.322, 13.713], [-9.69, 3.306, 13.713], [-11.843, 1.983, 13.713], [-13.997, 2.975, 13.043], [-11.843, 4.297, 13.043], [-1.077, 1.653, 13.043], [-5.383, 3.636, 13.043], [-3.23, 0.331, 13.043], [-7.537, 2.314, 13.043], [-9.69, 0.992, 13.043], [0.0, 4.628, 11.636], [-12.92, 1.322, 11.636], [-2.153, 3.306, 11.636], [-6.46, 0.661, 11.636], [-4.307, 1.983, 11.636], [-8.613, 3.967, 11.636], [-10.767, 2.644, 11.636], [-12.92, 3.636, 10.988], [-10.767, 0.331, 10.988], [0.0, 2.314, 10.988], [-4.307, 4.297, 10.988], [-2.153, 0.992, 10.988], [-6.46, 2.975, 10.988], [-8.613, 1.653, 10.988], [-13.997, 0.661, 9.573], [-11.843, 1.983, 9.573], [-1.077, 3.967, 9.573], [-5.383, 1.322, 9.573], [-3.23, 2.644, 9.573], [-7.537, 4.628, 9.573], [-9.69, 3.306, 9.573], [-11.843, 4.297, 8.941], [-9.69, 0.992, 8.941], [-13.997, 2.975, 8.941], [-3.23, 0.331, 8.941], [-1.077, 1.653, 8.941], [-5.383, 3.636, 8.941], [-7.537, 2.314, 8.941], [-12.92, 1.322, 7.503], [-10.767, 2.644, 7.503], [0.0, 4.628, 7.503], [-4.307, 1.983, 7.503], [-2.153, 3.306, 7.503], [-6.46, 0.661, 7.503], [-8.613, 3.967, 7.503], [-10.767, 0.331, 7.0], [-8.613, 1.653, 7.0], [-12.92, 3.636, 7.0], [-2.153, 0.992, 7.0], [0.0, 2.314, 7.0], [-4.307, 4.297, 7.0], [-6.46, 2.975, 7.0]]}, "structure_after_dft": {"cell_A": [[0.0, 4.628, 0.0], [-15.073, 0.0, 0.0], [0.0, 0.0, 28.284]], "symbols": ["Ge", "Ge", "Se", "Se", "Ge", "Ge", "Se", "Se", "Ge", "Ge", "Se", "Se", "Ge", "Ge", "Se", "Se", "Co", "Co", "Co", "Co", "Co", "Co", "Co", "Co", "Co", "Co", "Co", "Co", "Co", "Co", "Co", "Co", "Co", "Co", "Co", "Co", "Co", "Co", "Co", "Co", "Co", "Co", "Co", "Co", "Co", "Co", "Co", "Co", "Co", "Co", "Co", "Co", "Co", "Co", "Co", "Co", "Co", "Co", "Co", "Co", "Co", "Co", "Co", "Co", "Co", "Co", "Co", "Co", "Co", "Co", "Co", "Co", "Co", "Co", "Co", "Co", "Co", "Co", "Co", "Co", "Co", "Co", "Co", "Co", "Co", "Co"], "positions_A": [[-11.61, 4.468, 17.3], [-10.079, 5.945, 20.246], [-11.342, 4.184, 21.283], [-9.153, 6.684, 17.411], [-7.271, 3.882, 17.808], [-5.603, 5.862, 20.359], [-7.617, 4.34, 20.156], [-5.694, 6.642, 17.896], [-3.406, 4.565, 17.224], [-1.735, 5.823, 20.12], [-3.748, 4.221, 19.677], [-1.15, 6.25, 17.422], [1.025, 3.327, 17.424], [1.683, 5.668, 21.064], [-0.098, 4.059, 20.374], [2.554, 6.343, 18.731], [-2.124, 3.215, 15.851], [-0.053, 0.096, 15.856], [-4.308, 1.928, 15.966], [-8.658, 4.002, 15.864], [-6.416, 0.611, 15.975], [-10.774, 2.676, 15.843], [-12.901, 1.361, 15.843], [0.034, 2.369, 15.171], [-12.921, 3.68, 15.224], [-2.196, 0.95, 15.164], [-6.474, 2.957, 15.138], [-4.382, 4.234, 15.114], [-8.589, 1.641, 15.142], [-10.75, 0.369, 15.124], [-1.077, 3.967, 13.762], [-13.997, 0.661, 13.762], [-3.23, 2.644, 13.762], [-7.537, 4.628, 13.762], [-5.383, 1.322, 13.762], [-9.69, 3.306, 13.762], [-11.843, 1.983, 13.762], [-13.997, 2.975, 13.063], [-11.843, 4.297, 13.063], [-1.077, 1.653, 13.063], [-5.383, 3.636, 13.063], [-3.23, 0.331, 13.063], [-7.537, 2.314, 13.063], [-9.69, 0.992, 13.063], [0.0, 4.628, 11.623], [-12.92, 1.322, 11.623], [-2.153, 3.306, 11.623], [-6.46, 0.661, 11.623], [-4.307, 1.983, 11.623], [-8.613, 3.967, 11.623], [-10.767, 2.644, 11.623], [-12.92, 3.636, 10.948], [-10.767, 0.331, 10.948], [0.0, 2.314, 10.948], [-4.307, 4.297, 10.948], [-2.153, 0.992, 10.948], [-6.46, 2.975, 10.948], [-8.613, 1.653, 10.948], [-13.997, 0.661, 9.491], [-11.843, 1.983, 9.491], [-1.077, 3.967, 9.491], [-5.383, 1.322, 9.491], [-3.23, 2.644, 9.491], [-7.537, 4.628, 9.491], [-9.69, 3.306, 9.491], [-11.843, 4.297, 8.822], [-9.69, 0.992, 8.822], [-13.997, 2.975, 8.822], [-3.23, 0.331, 8.822], [-1.077, 1.653, 8.822], [-5.383, 3.636, 8.822], [-7.537, 2.314, 8.822], [-12.92, 1.322, 7.372], [-10.767, 2.644, 7.372], [0.0, 4.628, 7.372], [-4.307, 1.983, 7.372], [-2.153, 3.306, 7.372], [-6.46, 0.661, 7.372], [-8.613, 3.967, 7.372], [-10.767, 0.331, 6.792], [-8.613, 1.653, 6.792], [-12.92, 3.636, 6.792], [-2.153, 0.992, 6.792], [0.0, 2.314, 6.792], [-4.307, 4.297, 6.792], [-6.46, 2.975, 6.792]]}}], "notes_on_the_results": {"notes": ["in the first cell, the atoms of the sheet's two lowest planes lie from 1.37 to 3.51 Å over the contact's top plane, and the barriers are means over places that differ by up to 0.57 eV", "in the second cell, the atoms of the sheet's two lowest planes lie from 1.34 to 2.85 Å over the contact's top plane, and the barriers are means over places that differ by up to 0.49 eV", "a bond in the sheet has changed by over 10%, so the barriers only say where the free sheet's edges would lie"]}, "run_times": ["starting structure from the learned potential PET-MAD, 2 runs (72 to 86 atoms): 108 to 122 s each on 16 vCPUs (AMD EPYC).", "r²SCAN+rVV10 relaxation in our DFT code, 3 runs (72 to 86 atoms): 2,665 to 5,957 s each on 60 vCPUs (Intel Xeon).", "r²SCAN+rVV10 single point in our DFT code, 2 runs (72 to 86 atoms): 2,673 to 3,565 s each on 60 vCPUs (AMD EPYC, Intel Xeon).", "r²SCAN+rVV10 single points on the whole and its two parts in our DFT code, 2 runs (72 to 86 atoms): 790 to 1,823 s each on 60 vCPUs (AMD EPYC)."]}